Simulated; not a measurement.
{"formula": "Zn2GeSe4", "space_group": "I-42m", "property": "quasiparticle band gap", "method": {"name": "G₀W₀ from r²SCAN, without phonons or spin–orbit coupling, but for the values that name the coupling", "program": "dft", "known_error": "In our tests on 44 semiconductors without heavy atoms, none an oxide, G₀W₀ from r²SCAN missed the measured band gap by 0.15 eV on average, and was more often too wide."}, "notes": ["For the gap with spin–orbit coupling, each band edge is moved as the coupling moves it in r²SCAN.", "The DFT code gives the quasiparticle levels, and our own scripts extrapolate them in plane waves and k-points and interpolate them onto a denser mesh of k-points."], "structure": {"cell": {"a": 5.699, "c": 10.571}, "sites": [["Zn", "4d", 0, 0.5, 0.25], ["Ge", "2a", 0, 0, 0], ["Se", "8i", 0.2484, 0.2484, 0.3833]], "relaxed_in": "r²SCAN", "starting_structure": "a calculated one from the Materials Project"}, "values": {"band_gap_eV": 2.87, "gap_type": "direct", "valence_top_at": "Γ", "conduction_bottom_at": "Γ", "least_direct_gap_eV": 2.87, "numerical_error_eV": 0.07, "quasiparticle_weight_at_valence_top": 0.77, "quasiparticle_weight_at_conduction_bottom": 0.79, "gap_between_the_same_states_in_r²SCAN_eV": 2.0, "gap_between_the_same_states_with_bare_exchange_eV": 8.2, "band_gap_with_spin_orbit_eV": 2.76, "least_direct_gap_with_spin_orbit_eV": 2.76}, "ground_state": {"method": "r²SCAN", "program": "dft", "energy_above_hull_meV_per_atom": 10, "band_gap_eV": 2.0, "magnetic_order": "none"}, "notes_on_the_results": {"notes": ["On 32 k-points, with the screening and the empty bands cut off at 100 eV, G₀W₀'s gap is an unconverged 2.87 eV. Extrapolating the mesh, from 16 and 32 points, changes that by +0.05 eV. Extrapolating the basis, by runs with harder PAW files and cutoffs of up to 260 eV on a coarser mesh, and by a remainder that is fitted to higher cutoffs in small cells, changes it by −0.06 eV. The numerical error is about ±0.07 eV, mostly from the basis."]}, "run_times": {"this_property": ["G₀W₀@r²SCAN quasiparticle energies with their ground state, 6 runs (7 atoms): from 4 s (4 k-points, 441 bands, 100 eV screening cutoff) to 48 s (4 k-points, 1,693 bands, 260 eV screening cutoff) on 4 vCPUs (AMD EPYC), summing to 99 s.", "r²SCAN single point with band energies, 2 runs (7 atoms, 75 k-points): 4 s (bands at 5 k-points) and 6 s (bands at 1 k-point) on 4 vCPUs.", "r²SCAN+SOC single point with band energies (7 atoms, 75 k-points, with a search for the band edges over many further k-points): 31 s on 4 vCPUs (AMD EPYC 9R45).", "Together these used 9.3 vCPU-minutes."]}}